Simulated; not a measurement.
{"formula": "NbWMo3", "space_group": "C2/m", "property": "Bader charges", "method": {"name": "r²SCAN, with Bader's analysis of the density", "program": "our DFT code", "known_error": "In our tests on over 100 crystals, our DFT code's and VASP's mean charges of an element differed by 0.01 e in the median, and by about 0.3 e at most, in perchlorates, where our DFT code's match a calculation with all the electrons."}, "notes": ["Sites are numbered by element in the order of the structure's list, and are given only where an element's atoms differ by 0.05 e or more.", "A Bader charge is not an oxidation state: in a salt it's usually smaller, and in an alloy it also counts how the atoms share the space.", "Our own script averages the atoms' charges, and gives any maximum of the density on a bond between two like atoms of a non-metal or metalloid to those atoms.", "Electrons between the atoms, as in an electride, count as an atom's unless the density has a maximum there.", "The values leave out spin–orbit coupling."], "structure": {"cell": {"a": 16.221, "b": 3.179, "c": 6.364, "beta": 101.03}, "sites": [["Nb", "4i", 0.1983, 0, 0.3466], ["W", "4i", 0.4016, 0, 0.955], ["Mo", "4i", 0.0008, 0, 0.7498], ["Mo", "4i", 0.1992, 0, 0.8513], ["Mo", "4i", 0.4013, 0, 0.449]], "relaxed_in": "r²SCAN", "starting_structure": "a calculated one from the Alexandria database"}, "values": {"mean_charges_e": {"Nb": 0.54, "W": -0.27, "Mo": -0.09}, "charges_of_unlike_sites_e": {"Mo1": 0.02, "Mo2": -0.15, "Mo3": -0.14}, "mean_basin_volumes_Å3": {"Nb": 14.7, "W": 17.4, "Mo": 16.1}}, "ground_state": {"method": "r²SCAN", "program": "our DFT code", "energy_above_hull_meV_per_atom": 35, "magnetic_order": "none"}, "run_times": {"this_property": ["Our DFT code, r²SCAN single point with Bader charges (10 atoms, 576 k-points): 21 s on 16 vCPUs (Intel Xeon)."]}}